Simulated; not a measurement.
{"formula": "V4Mo3Fe", "space_group": "P4/mmm", "property": "magnetic ground state among collinear orders", "method": {"name": "r²SCAN", "program": "dft", "known_error": "On metals of V to Ni other than oxides and halides in our tests, it told rightly whether a magnet has a net moment or is an antiferromagnet in 82 of 96, made strong magnets' net moments 14% too large on average, and gave moments to 13 of 22 that have no magnetic order. Its competing phases and elements may have used any of our builds. Put on one zero, their energies agreed within 0.13 meV per atom in nine of ten, but about one magnetic run in fifty ended in another state."}, "notes": ["The moments are spins alone, and a site's is that within a sphere whose radius is about 0.4 of its atom's shortest bond.", "A label such as V1 counts that element's sites, in the structure's order.", "r²SCAN puts the magnetic metals Cr, Fe and Co too low in energy beside many of their compounds, so one that has been made can seem unstable, most of all where that element is among its competing phases.", "Plain r²SCAN's moments in the antiferromagnetic metals that we tested were about right where the measured ones are large, but 1 to 2 μB too high where those are about 2 μB or less. Plain r²SCAN also gives moments, small or large, to many metals that have no magnetic order."], "caution": "Some of these results are doubtful; see the notes after them.", "structure": {"cell": {"a": 3.042, "c": 12.054}, "sites": [["V", "2g", 0, 0, 0.1278], ["V", "2g", 0, 0, 0.3798], ["Mo", "1c", 0.5, 0.5, 0], ["Mo", "2h", 0.5, 0.5, 0.2552], ["Fe", "1d", 0.5, 0.5, 0.5]], "relaxed_in": "r²SCAN", "starting_structure": "a calculated one from the Alexandria database"}, "values": {"magnetic_order": "antiferromagnetic", "kind_of_order_is_decided_in_this_method": false, "net_moment_μB_per_formula_unit": 0.0, "site_moments_μB": {"V1": [0.09, -0.09], "V2": [0.97, -0.97], "Mo2": [0.26, -0.26], "Fe": [2.47, -2.47]}, "list_of_orders": [{"order": "the ground state's order (spins opposed in all of the Fe–V2 pairs at 2.59 Å, none of the Fe–Fe pairs at 3.04 Å and all of the V2–V2 pairs at 9.17 Å)", "energy_meV_per_magnetic_atom": -4.0}, {"order": "spins opposed in all of the Fe–V2 pairs at 2.59 Å, none of the Fe–Fe pairs at 3.04 Å and none of the V2–V2 pairs at 9.17 Å", "energy_meV_per_magnetic_atom": 0}, {"order": "spins opposed in half of the Fe–Fe pairs at 3.04 Å (no moment on V and 1.9 μB on Fe)", "energy_meV_per_magnetic_atom": 93}]}, "ground_state": {"method": "r²SCAN", "program": "dft", "energy_above_hull_meV_per_atom": 23}, "notes_on_the_results": {"notes": ["By their coarse meshes of k-points, the list's energies can be several meV off.", "The magnetic order is undecided, since the lowest states are too close to rank with confidence. One of them has a net moment of 0.5 μB per formula unit, and the values are for another. Spins are opposed in all of the Fe–V2 pairs at 2.59 Å and in none of the V2–V2 pairs at 2.90 Å. The spins form alternating (001) layers, 1.4 to 9.2 Å apart.", "This is the lowest state found from 13 collinear starts. The list's distances and energies, per magnetic atom, are from rougher runs with fewer k-points, on the structure relaxed from parallel spins. With the two compared states relaxed and with the full k-points, this state lies 0.8 meV per magnetic atom below the state that parallel spins led to. Some spins of a parallel start turned over by themselves, so there is no relaxed parallel state to compare with. The list leaves out further states, from +93 up. The atoms that count as magnetic here are half of the V and all of the Fe."]}}